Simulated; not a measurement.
{"material": "YRu2P2", "space_group": "I4/mmm (139)", "method": "Plane-wave PAW DFT in our DFT code, on a perfect, fully ordered crystal, which may really be disordered, or stable only at another pressure or temperature. The main method, r²SCAN, relaxed it at 0 K within its space group, and searched its primitive cell for a lower electronic or magnetic state. Its Fermi surface is in r²SCAN, PBEsol, LAK (the meta-GGA of Lebeda, Aschebrock and Kümmel), HSE06 and r²SCAN with spin–orbit coupling, all from that structure and any moments, with no further search. Spin–orbit coupling is left out unless it's named. The interpolated bands were cut into sheets at a row of energies, for a thermal mean at 295 K, and Chambers's formula was summed over the electrons' semiclassical orbits on them, without magnetic breakdown. Except in any section on phonons, the scattering isn't calculated. Every state is assumed to have either the same mean free path λ or the same relaxation time, whose size then cancels from the weak-field Hall coefficient.", "definitions": "The Hall tensor R is that of E = (R B) × J, and is negative for electrons. Its mean is a third of its trace. The Hall density is 1/|eR|, from that mean, and counts the carriers only for a single round pocket. ρλ is the resistivity times an equal path, and its mean is that of the mean conductivity. The Hall mobility is the size of the mean R over the mean resistivity, so in an anisotropic metal it mixes directions. It's left out where the anisotropy is extreme, or puts it above the mobility for every choice of axes. The ballistic conductance is per area of the named plane. x lies along a, y in the plane of a and b, and z at right angles to both.", "tests": "Our tests, as shares of a Hall tensor's largest component (or of 0.5e-10 m³/C, if that is more), for assumed scattering: in the main method, finer meshes and sheets moved about 4,000 metals' tensors at 0 K by a median 0.3%, about one in 100 by over 10%, and the worst by 56%. Our own sum over the triangles stands in for the orbits where the usual sheets failed, where ρλ differs over tenfold between directions, or where the tensors at 0 and 295 K lie very far apart. In PBEsol, VASP with BoltzTraP2 repeated 131 cells of up to 8 atoms within a median 2.5% for equal paths and 5% for equal times, though a tenth were over about 20% off, and the worst 73%. The finer settings moved the mean transverse magnetoresistance at 100 T nm by a median 0.3% of itself and up to 20%, where it's over 0.001%. HSE06's k-mesh is twice as coarse as the others', and neither it nor the phonons' meshes were tested.", "lab_check": "Our Hall coefficients missed their lab check, which was fixed beforehand for equal paths. In 15 nonmagnetic compounds at room temperature, two of them silicides and none an aluminide, the main method's differed from the measured ones by a median 59%, with one sign wrong, and 5 of 14 elements' signs were wrong too. For equal times the compounds' differed by 57%, with no sign wrong. With the phonons' own scattering they differed by 39%, with no sign wrong, in the 14 that gave a value. Most of the measurements are of films or were read off figures, and three doubtful ones were left out. Other studies of three of our worst misses, which we looked for only afterwards, differ from those used by up to tenfold and lie nearer to ours, so these figures may overstate our errors up to twofold.", "series": ["Crystals in I4/mmm with 2 P, 2 Ru and 1 X in the primitive cell: Hall coefficients", "Crystals in I4/mmm with 2 Ru, 1 Y and 2 X in the primitive cell: Hall coefficients"], "with_the_phonons'_scattering": "Its phonons weren't calculated, so its stability is unchecked too.", "Hall_coefficient_at_295_K_for_assumed_scattering_1e-10_m3_C": {"r²SCAN": {"equal_mean_free_paths": {"field along a": 4.99, "field along c": 2.78, "mean": 4.25}, "equal_relaxation_times": {"field along a": 5.33, "field along c": 2.57, "mean": 4.41}}, "PBEsol": {"equal_mean_free_paths": {"field along a": 4.81, "field along c": 2.44, "mean": 4.02}, "equal_relaxation_times": {"field along a": 5.05, "field along c": 2.46, "mean": 4.18}}, "LAK": {"equal_mean_free_paths": {"field along a": 4.96, "field along c": 2.72, "mean": 4.21}, "equal_relaxation_times": {"field along a": 5.39, "field along c": 2.54, "mean": 4.44}}, "HSE06": {"equal_mean_free_paths": {"field along a": 4.35, "field along c": 0.483, "mean": 3.06}, "equal_relaxation_times": {"field along a": 4.87, "field along c": 2.12, "mean": 3.95}}, "r²SCAN with spin–orbit coupling": {"equal_mean_free_paths": {"field along a": 4.93, "field along c": 2.84, "mean": 4.23}, "equal_relaxation_times": {"field along a": 5.17, "field along c": 2.52, "mean": 4.29}}}, "its_mean_for_equal_paths": {"sign": "All 5 methods with a value have it positive, though they share that assumption.", "range_across_methods_1e-10_m3_C": 1.19, "as_percent_of_their_mean_size": 30.0}, "from_that_mean": {"r²SCAN": {"sign": "as of holes", "Hall_density_1e22_per_cm3": 1.47, "Hall_density_per_atom": 0.228, "Hall_mobility_for_each_nm_of_path_cm2_V_s": 2.66}, "PBEsol": {"sign": "as of holes", "Hall_density_1e22_per_cm3": 1.55, "Hall_density_per_atom": 0.241, "Hall_mobility_for_each_nm_of_path_cm2_V_s": 2.55}, "LAK": {"sign": "as of holes", "Hall_density_1e22_per_cm3": 1.48, "Hall_density_per_atom": 0.231, "Hall_mobility_for_each_nm_of_path_cm2_V_s": 2.62}, "HSE06": {"sign": "as of holes", "Hall_density_1e22_per_cm3": 2.04, "Hall_density_per_atom": 0.317, "Hall_mobility_for_each_nm_of_path_cm2_V_s": 1.79}, "r²SCAN with spin–orbit coupling": {"sign": "as of holes", "Hall_density_1e22_per_cm3": 1.47, "Hall_density_per_atom": 0.229, "Hall_mobility_for_each_nm_of_path_cm2_V_s": 2.64}}, "by_band_in_r²SCAN_for_equal_paths": {"about": "The bands near the Fermi level, upwards in energy, but for those with next to no part. Two that a screw axis sticks together on a face of the zone count as one.", "bands": [{"percent_of_the_conductivity": 28.9, "part_of_the_mean_Hall_coefficient_1e-10_m3_C": 1.65}, {"percent_of_the_conductivity": 70.8, "part_of_the_mean_Hall_coefficient_1e-10_m3_C": 2.85}, {"percent_of_the_conductivity": 0.3, "part_of_the_mean_Hall_coefficient_1e-10_m3_C": -0.252}]}, "magnetoresistance": {"about": "The rise of the resistivity in a field, in % and to no finer than 0.001, for equal paths. It depends only on the field times the path. A mean is over fields and currents along x, y and z. These values have no lab check.", "transverse_mean": {"r²SCAN": {"100 T nm": 0.8, "1000 T nm": 17.0}, "PBEsol": {"100 T nm": 0.93, "1000 T nm": 19.0}, "LAK": {"100 T nm": 0.74, "1000 T nm": 17.0}, "HSE06": {"100 T nm": 0.44, "1000 T nm": 15.0}, "r²SCAN with spin–orbit coupling": {"100 T nm": 0.73, "1000 T nm": 17.0}}, "longitudinal_mean": {"r²SCAN": {"100 T nm": 0.47, "1000 T nm": 10.0}, "PBEsol": {"100 T nm": 0.52, "1000 T nm": 10.0}, "LAK": {"100 T nm": 0.42, "1000 T nm": 10.0}, "HSE06": {"100 T nm": 0.24, "1000 T nm": 10.0}, "r²SCAN with spin–orbit coupling": {"100 T nm": 0.43, "1000 T nm": 10.0}}, "in_r²SCAN_at_100_T_nm": {"field along x": {"current along x": 0.5, "current along y": 1.1, "current along z": 0.46}, "field along y": {"current along x": 1.1, "current along y": 0.5, "current along z": 0.46}, "field along z": {"current along x": 0.87, "current along y": 0.87, "current along z": 0.39}}}, "Fermi_surface": {"r²SCAN": {"rho_lambda_1e-16_ohm_m2": {"along a": 20.0, "along c": 11.4, "mean": 16.0}, "mean_speed_1e5_m_s": 6.09, "ballistic_conductance_1e15_S_m2": {"(001)": 0.569, "(100)": 0.412, "(110)": 0.393, "(101)": 0.444, "(111)": 0.421}}, "PBEsol": {"rho_lambda_1e-16_ohm_m2": {"along a": 19.5, "along c": 11.4, "mean": 15.8}, "mean_speed_1e5_m_s": 5.79, "ballistic_conductance_1e15_S_m2": {"(001)": 0.571, "(100)": 0.419, "(110)": 0.399, "(101)": 0.452, "(111)": 0.429}}, "LAK": {"rho_lambda_1e-16_ohm_m2": {"along a": 20.1, "along c": 11.5, "mean": 16.1}, "mean_speed_1e5_m_s": 6.22, "ballistic_conductance_1e15_S_m2": {"(001)": 0.565, "(100)": 0.409, "(110)": 0.391, "(101)": 0.441, "(111)": 0.418}}, "HSE06": {"rho_lambda_1e-16_ohm_m2": {"along a": 21.9, "along c": 11.9, "mean": 17.1}, "mean_speed_1e5_m_s": 7.31, "ballistic_conductance_1e15_S_m2": {"(001)": 0.541, "(100)": 0.382, "(110)": 0.358, "(101)": 0.415, "(111)": 0.385}}, "r²SCAN with spin–orbit coupling": {"rho_lambda_1e-16_ohm_m2": {"along a": 20.1, "along c": 11.4, "mean": 16.0}, "mean_speed_1e5_m_s": 6.03, "ballistic_conductance_1e15_S_m2": {"(001)": 0.567, "(100)": 0.409, "(110)": 0.39, "(101)": 0.443, "(111)": 0.419}}}, "at_0_K": {"Hall_coefficient_1e-10_m3_C": {"r²SCAN": {"equal_mean_free_paths": {"field along a": 5.44, "field along c": 3.46, "mean": 4.78}, "equal_relaxation_times": {"field along a": 5.54, "field along c": 2.82, "mean": 4.63}}}, "largest_change_of_a_component_with_finer_meshes_and_sheets_in_r²SCAN": {"equal_mean_free_paths": {"1e-10_m3_C": 0.009, "percent_of_the_largest_component": 0.2}, "equal_relaxation_times": {"1e-10_m3_C": 0.003, "percent_of_the_largest_component": 0.1}}}, "copper_calculated_likewise": {"Hall_coefficient_at_295_K_1e-10_m3_C": {"with_the_phonons'_scattering": {"r²SCAN": -0.399, "PBEsol": -0.389, "RPBE": -0.477}, "equal_mean_free_paths": {"r²SCAN": -0.357, "PBEsol": -0.358, "LAK": -0.35, "HSE06": -0.375}, "equal_relaxation_times": {"r²SCAN": -0.452, "PBEsol": -0.453, "LAK": -0.444, "HSE06": -0.472}}, "transverse_magnetoresistance_at_100_T_nm_percent": {"r²SCAN": 0.027, "PBEsol": 0.027, "LAK": 0.027, "HSE06": 0.028}}, "structure_in_r²SCAN": {"conventional_cell": {"lengths_A": [4.0321, 4.0321, 9.5681], "angles_deg": [90.0, 90.0, 90.0]}, "primitive_vectors_A": [[-2.0161, 2.0161, 4.7841], [2.0161, -2.0161, 4.7841], [2.0161, 2.0161, -4.7841]], "fractional_sites": [["Y", 0.0, 0.0, 0.0], ["Ru", 0.75, 0.25, 0.5], ["Ru", 0.25, 0.75, 0.5], ["P", 0.3739, 0.3739, 0.0], ["P", 0.6261, 0.6261, 0.0]]}, "run_times": ["r²SCAN relaxation of the crystal, with a search for lower electronic states, in our DFT code (5 atoms): 301 s on 32 vCPUs (Intel Xeon).", "r²SCAN Fermi sheets at 295 K, with their orbits in a magnetic field, in our DFT code (5 atoms): 103 s on 16 vCPUs (Intel Xeon).", "r²SCAN Fermi sheets at 0 K, with their orbits in a magnetic field, in our DFT code, 2 runs (5 atoms): 15 to 55 s each on 16 vCPUs (AMD EPYC, Intel Xeon).", "PBEsol Fermi sheets at 295 K, with their orbits in a magnetic field, in our DFT code (5 atoms): 123 s on 16 vCPUs (Intel Xeon).", "LAK Fermi sheets at 295 K, with their orbits in a magnetic field, in our DFT code (5 atoms): 124 s on 16 vCPUs (Intel Xeon).", "HSE06 Fermi sheets at 295 K, with their orbits in a magnetic field, in our DFT code (5 atoms): 69 s on 16 vCPUs (Intel Xeon).", "r²SCAN with spin–orbit coupling Fermi sheets at 295 K, with their orbits in a magnetic field, in our DFT code (5 atoms): 311 s on 16 vCPUs (Intel Xeon)."]}